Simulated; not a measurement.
{"material": "amorphous Si₃₉B₃₂N₂₉ at 2.064 g/cm³", "family": "covalent amorphous films", "design": {"base": "B", "second": "Si", "second_percent": 39, "third": "N", "third_percent": 29, "fourth": null, "fourth_percent": 0, "packing": 76}, "nominal_atomic_percent": {"B": 32.0, "N": 29.0, "Si": 39.0}, "method": "One cell of this glass, which learned potentials quenched from the melt and DFT then relaxed. One cell's values scatter about the glass's. Springs hindered gas molecules from forming while it was hot, and where there is Si they also hinder any O from bonding to C or H. The density is an input. So fast a quench leaves far more dangling bonds than a real film has, and the composition may really crystallise or unmix. VASP then calculated the cells in r²SCAN+rVV10 at one k-point, without spin. A cell counts as relaxed if no force is over 0.15 eV/Å. A learned potential proposes how the ions follow a strain or a field, and directions in which it slides are pinned. That can leave one cell's modulus a fifth too high. The moduli are Voigt's averages, an upper bound. Neighbours are counted within 0.4 Å of the sum of their covalent radii but not across four-membered rings, and their means are over the atoms other than hydrogen. The mean bond length averages each kind of bond's median, and leaves out bonds to hydrogen. The formation energy is from the elements' crystals and molecules, whose runs had their own cutoff and k-meshes, with no correction. The electrons' responses are plain r²SCAN's. The spectrum is of independent electrons on a finer mesh, with the empty bands raised by HSE06's shift. The index is at 633 nm, from ε∞ in a finite field, with that spectrum's dispersion. A defect's absorption can pull a cell's index below √ε∞.", "check_against_measurements": {"summary": "Against measurements on deposited films, at their measured densities, this method's mean error, and its root-mean-square error in a change, were: Young's modulus 15% high and 31% (9 cases, and 4 with no value); index 31% high and 76% (10 cases, and 7 with no value); dielectric constant κ 4% low and 23% (13 cases, and 1 with no value). Over amorphous materials of all sorts, they were 1% high and 2% for 50 bond lengths, and 1% high and 13% for 53 coordination numbers. The index did no better than predicting no change. No formation energy or thermal conductivity was compared.", "properties": {"Young's modulus": {"bar": "missed, with an error in a change of 31%, against a bar of 22% and 143% for predicting no change", "least_change_taken_as_resolved": "37%"}, "dielectric constant κ": {"bar": "missed, with an error in a change of 23%, against a bar of 15% and 40% for predicting no change", "least_change_taken_as_resolved": "27%"}, "mean bond length": {"bar": "missed, with an error in a change of 2.7% among films, against a bar of 2% and 22% for predicting no change", "least_change_taken_as_resolved": "4%"}, "mean coordination number": {"bar": "missed, with an error in a change of 13% (15% among films), against a bar of 10% and 69% for predicting no change", "least_change_taken_as_resolved": "17%"}}, "failed": {"refractive index": "an error in a change of 76%, against a bar of 3.5% and 18% for predicting no change"}}, "caution": "Some of these results are doubtful; see the notes after them.", "atoms_in_the_cell": {"B": 33, "N": 29, "Si": 40}, "density_g_per_cm3": 2.064, "youngs_modulus_gpa": 116.938, "mean_coordination": 3.471, "mean_bond_length_angstrom": 1.889, "formation_energy_ev_per_atom": -0.296, "pressure_gpa": -3.348, "bulk_modulus_gpa": 66.663, "shear_modulus_gpa": 48.416, "failures": [], "structure_from_the_learned_potential": {"cubic_cell_side_angstrom": 11.492, "positions_angstrom": {"B": [[0.248, 5.594, 4.59], [5.971, 0.449, 6.187], [1.405, 11.283, 7.814], [9.923, 10.749, 2.098], [3.854, 3.976, 7.562], [9.962, 10.411, 0.432], [2.405, 0.517, 5.527], [5.469, 4.339, 6.483], [11.468, 9.928, 9.981], [7.09, 3.724, 4.666], [1.36, 10.986, 9.56], [5.195, 9.099, 6.188], [2.642, 6.341, 4.647], [10.764, 8.94, 11.348], [4.366, 5.387, 3.071], [7.956, 5.166, 6.5], [11.148, 3.256, 3.745], [1.009, 7.064, 6.415], [9.144, 6.364, 8.2], [9.374, 4.732, 4.583], [10.322, 1.678, 3.943], [4.736, 1.676, 6.724], [4.808, 1.172, 4.927], [5.121, 7.392, 4.109], [3.735, 0.681, 7.531], [10.706, 0.472, 2.842], [3.088, 1.003, 3.057], [3.947, 2.016, 10.246], [10.512, 10.669, 7.81], [11.414, 0.55, 5.847], [7.513, 1.506, 2.504], [8.543, 0.244, 8.765], [9.996, 6.582, 6.052]], "N": [[2.558, 0.162, 6.977], [0.115, 11.285, 7.108], [11.377, 6.586, 5.583], [10.129, 1.011, 5.348], [4.649, 8.24, 7.22], [3.977, 6.41, 4.068], [1.101, 0.789, 5.041], [10.71, 9.596, 8.775], [2.372, 6.934, 5.925], [10.762, 4.578, 4.222], [8.38, 3.878, 4.029], [5.552, 8.471, 4.916], [8.196, 10.584, 4.785], [3.506, 0.777, 4.562], [4.741, 3.097, 6.773], [1.577, 5.581, 4.037], [3.563, 4.271, 2.683], [9.0, 5.652, 5.595], [4.438, 5.264, 7.061], [6.569, 10.322, 2.97], [6.797, 4.47, 5.916], [0.807, 7.536, 7.773], [9.983, 6.803, 9.316], [7.261, 1.109, 6.426], [5.743, 10.477, 6.051], [8.273, 5.234, 7.944], [9.562, 7.353, 7.16], [0.933, 3.058, 3.128], [9.171, 11.181, 7.608]], "Si": [[8.887, 0.318, 10.769], [3.346, 11.1, 1.589], [1.107, 1.329, 3.34], [0.846, 1.789, 9.882], [6.498, 4.603, 10.743], [5.733, 10.712, 1.5], [6.063, 2.238, 3.717], [1.851, 4.462, 2.747], [10.724, 7.974, 8.261], [2.579, 0.739, 11.062], [8.957, 2.795, 2.765], [5.002, 0.768, 9.082], [10.081, 4.007, 0.828], [7.968, 3.765, 9.015], [10.04, 8.799, 1.922], [5.234, 10.111, 10.017], [4.651, 6.229, 10.407], [9.773, 7.247, 10.903], [8.688, 0.229, 5.984], [7.912, 7.56, 1.582], [4.631, 8.252, 8.942], [6.578, 9.897, 4.601], [6.987, 1.047, 0.623], [4.607, 7.511, 0.865], [2.734, 3.309, 9.212], [0.763, 5.372, 0.793], [2.644, 8.866, 0.99], [5.989, 6.607, 2.547], [9.946, 2.517, 10.406], [7.147, 1.574, 8.155], [2.317, 5.37, 10.344], [4.253, 2.664, 2.3], [0.508, 7.774, 1.103], [2.699, 9.502, 10.199], [5.31, 2.657, 0.116], [8.408, 5.628, 0.391], [6.351, 8.927, 0.234], [8.159, 11.189, 3.077], [3.638, 6.801, 7.109], [2.151, 7.247, 8.902]]}}, "structure_relaxed_by_dft": {"cubic_cell_side_angstrom": 11.492, "positions_angstrom": {"B": [[0.239, 5.676, 4.525], [5.961, 0.424, 6.198], [1.449, 11.21, 7.835], [9.92, 10.769, 2.179], [3.835, 3.969, 7.506], [9.913, 10.466, 0.5], [2.433, 0.488, 5.579], [5.457, 4.34, 6.432], [11.439, 9.901, 10.018], [7.113, 3.684, 4.657], [1.387, 10.939, 9.595], [5.211, 9.085, 6.215], [2.64, 6.36, 4.636], [10.686, 8.918, 11.384], [4.408, 5.37, 3.12], [7.942, 5.192, 6.446], [11.188, 3.327, 3.767], [0.991, 7.082, 6.394], [9.138, 6.38, 8.159], [9.373, 4.759, 4.55], [10.415, 1.758, 4.018], [4.644, 1.688, 6.643], [4.836, 1.099, 4.848], [5.144, 7.375, 4.148], [3.777, 0.643, 7.508], [10.61, 0.53, 2.908], [3.071, 0.974, 3.055], [3.957, 1.993, 10.182], [10.528, 10.69, 7.839], [11.446, 0.573, 5.913], [7.539, 1.518, 2.472], [8.549, 0.262, 8.762], [9.982, 6.622, 6.011]], "N": [[2.598, 0.041, 6.981], [0.14, 11.291, 7.153], [11.367, 6.634, 5.551], [10.16, 1.018, 5.367], [4.648, 8.211, 7.225], [4.003, 6.39, 4.116], [1.137, 0.84, 5.119], [10.687, 9.598, 8.802], [2.358, 6.939, 5.916], [10.755, 4.661, 4.145], [8.412, 3.835, 4.037], [5.59, 8.454, 4.945], [8.201, 10.573, 4.797], [3.526, 0.702, 4.562], [4.71, 3.099, 6.702], [1.575, 5.653, 3.982], [3.583, 4.282, 2.687], [8.986, 5.685, 5.551], [4.434, 5.252, 7.054], [6.539, 10.376, 3.008], [6.791, 4.474, 5.874], [0.796, 7.543, 7.762], [9.977, 6.793, 9.285], [7.249, 1.089, 6.423], [5.749, 10.462, 6.08], [8.267, 5.242, 7.893], [9.549, 7.386, 7.126], [0.97, 3.119, 3.151], [9.188, 11.192, 7.606]], "Si": [[8.899, 0.351, 10.762], [3.318, 11.088, 1.562], [1.135, 1.414, 3.44], [0.84, 1.947, 10.0], [6.475, 4.611, 10.735], [5.716, 10.676, 1.504], [6.081, 2.218, 3.673], [1.868, 4.526, 2.703], [10.705, 7.99, 8.249], [2.574, 0.719, 11.011], [8.999, 2.75, 2.752], [5.044, 0.737, 9.034], [10.079, 4.002, 0.845], [7.928, 3.8, 8.978], [10.112, 8.812, 2.028], [5.274, 10.081, 9.981], [4.608, 6.198, 10.439], [9.75, 7.214, 10.876], [8.705, 0.225, 5.987], [7.918, 7.579, 1.611], [4.668, 8.21, 8.95], [6.584, 9.886, 4.621], [6.953, 1.021, 0.625], [4.58, 7.466, 0.899], [2.742, 3.293, 9.168], [0.757, 5.366, 0.76], [2.633, 8.836, 1.006], [5.989, 6.616, 2.57], [9.887, 2.579, 10.374], [7.157, 1.591, 8.141], [2.297, 5.348, 10.302], [4.252, 2.66, 2.293], [0.499, 7.754, 1.169], [2.721, 9.443, 10.204], [5.291, 2.632, 0.089], [8.386, 5.627, 0.412], [6.291, 8.881, 0.271], [8.112, 11.228, 3.113], [3.624, 6.79, 7.086], [2.148, 7.238, 8.875]]}}, "notes_on_the_results": {"known_limit": "A later test found that the cells of amorphous Si₃₉B₃₂N₂₉ at 2.064 g/cm³ (a packing of 76) have partly unmixed. On average, Si is 66% of the atoms in a cell's richer half and 18% in the other, where a random mix would give about 47% and 31%. The means over the cells may therefore depend on their size, and needn't be a uniform film's. "}, "run_times": ["melt and quenches on learned NEPs in LAMMPS, and an anneal on PET-MAD-S 1.6, 6 runs (98 to 102 atoms): 3,045 to 7,547 s each on 4 vCPUs (AMD EPYC, Intel Xeon).", "r²SCAN+rVV10 relaxation in VASP, 4 runs (98 to 102 atoms): 478 to 817 s each on 16 vCPUs (AMD EPYC, Intel Xeon).", "r²SCAN response to a field in VASP, 2 runs (98 atoms): 759 to 1,414 s each on 16 vCPUs (AMD EPYC, Intel Xeon).", "r²SCAN response to a field in VASP (again, by damped steps, as the Born charges had missed their sum rule) (98 atoms): 3,736 s on 16 vCPUs (Intel Xeon).", "r²SCAN+rVV10 force constants in VASP (98 atoms): 773 s on 16 vCPUs (AMD EPYC).", "r²SCAN+rVV10 elastic constants in VASP, 4 runs (98 to 102 atoms): 794 to 1,336 s each on 16 vCPUs (AMD EPYC, Intel Xeon).", "HSE06 levels in VASP, 3 runs (98 to 102 atoms): 139 to 379 s each on 16 vCPUs (AMD EPYC, Intel Xeon).", "r²SCAN optical spectrum in VASP, 3 runs (98 to 102 atoms): 534 to 860 s each on 16 vCPUs (AMD EPYC).", "r²SCAN response to a field in VASP (again, by damped steps, as the Born charges had missed their sum rule), with no result: 7,665 s on 16 vCPUs (AMD EPYC).", "r²SCAN response to a field in VASP, with no result: 4,069 s on 16 vCPUs (Intel Xeon)."]}